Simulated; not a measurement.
{"film": "amorphous In–Ga–Zn oxide (In:Ga:Zn = 4:2:3)", "defect": "an oxygen vacancy", "method": "Plane-wave PAW DFT in VASP 6.6.1, with the potentials In_d, Ga_d_GW, Zn, O and H, at 450 eV, in a periodic amorphous cell of about 72 metal atoms, made self-consistent at the one k-point (¼, ¼, ¼). Each run begins with a rough one in PBEsol, which in a charged cell gives a BRMIX warning, as it starts from neutral atoms. Every run is a single point at a structure that r²SCAN relaxed in our DFT code, in a cell that a learned potential had quenched. A defect's structure is a minimum from a search about one site. It needn't be the lowest there, nor its charge the stable one. The cell has one defect for about 100 O, and a uniform background cancels any charge. Its O are matched to the perfect film's by the least movement, which also names any vacant site, and a distance from the defect is from the nearest of that site and its H. r²SCAN and LAK are meta-GGAs, and HSE06 is a screened hybrid. A hyperfine coupling, as ESR or ENDOR sees it, is between the cell's one unpaired electron and a nucleus, with the atoms at rest, scalar relativity and no spin–orbit coupling. It has an isotropic (Fermi contact) part and a dipolar one, and its principal values include both. The core's polarisation is included for O, and left out for the metals. The nuclear g-factors are 5.586 for ¹H, −0.758 for ¹⁷O, 1.231 for ¹¹⁵In, 1.344 for ⁶⁹Ga and 0.350 for ⁶⁷Zn, from PySCF's table. An atom's spin is that within its own sphere, so the atoms' spins add up to less than one, and H's small sphere holds only about 37% of a neutral H atom's. The spread is the share of the atoms over which the spin lies, by the participation ratio of their spins' sizes. The pattern's standard deviation is that in field of all the ESR lines together, resolved splittings included, from the couplings of all the cell's In, Ga and H, taken as those isotopes, over all directions, at a g of 2 and in a much greater field. It isn't one line's width, and where one nucleus gives most of it, ESR may see separate lines. In, Ga and Zn count as bonded to O within 2.65, 2.35 and 2.5 Å, and to H within 2.45, 2.2 and 2.25, and H to O within 1.3.", "film's_making": "The film is modelled by 6 cubic, periodic and stoichiometric cells of 168 atoms, with no surface and no hydrogen of their own. A learned potential cooled each from a melt, at 10 K/ps from 1,900 to 700 K, at no pressure. 2 more of this film's cells were dropped for beginning to crystallise. r²SCAN relaxed the cells to zero pressure, though a cube keeps a shear stress of about 1 GPa, and aged them: it put a vacancy (neutral, and +2) or a proton at each O, or a hydride beside each metal atom, relaxed, undid that and relaxed again, and kept any form that was over 0.04 eV lower with no O–O or metal–metal bond. A wider search can still find lower ones. A sputtered or ALD film isn't made so, and its structure may differ.", "known_errors": "Such a form is almost never the stable one, and many sites have none. Of about 2,100, 99% lay over the mean of the two neighbouring charges in HSE06, and a neutral H atom by 1.7 to 3.2 eV. In eight small radicals in r²SCAN, each element's largest principal values were on average within 3% of those of PySCF with all electrons. In another, whose spin lies in a p orbital of O, r²SCAN's isotropic part there was 50% too large, and HSE06's 4%. At a Zn with spin in its d shell, the core's term that is left out can exceed the isotropic coupling. In six defects' cells in r²SCAN, four k-points moved the largest isotropic coupling by at most 3%, though in three the gap closed, so a larger cell, which wasn't tried, might not hold the electron so. LAK's and HSE06's values are at r²SCAN's structure, and would differ at their own. No second code has repeated a film.", "lab_check": "Against the largest principal values at ten nuclei, of interstitial Zn in ZnSe, H in CaF₂, muonium in MgO and the radicals ZnH, GaO and InO, HSE06's median miss was 5%, with eight within 30%, which passes our bars of 15% and three quarters. r²SCAN's was 5%, and LAK's 6%. But the only Ga and In among them, in GaO and InO, were 46 and 68% too small in HSE06, 30 and 44% in r²SCAN, and 10 and 12% in LAK. We found no measured coupling of a vacancy, or in a film.", "series": "Hyperfine couplings: oxygen vacancies in amorphous In–Ga–Zn oxide (In:Ga:Zn = 4:2:3)", "cell": {"name": "cell 2, site 107", "atoms_with_no_defect": "In32 Ga16 Zn24 O96", "side_Å": 12.93, "film's_density_g/cm³": 6.04}, "charge": "+1", "metals_about_the_vacant_site_in_the_perfect_film": "InGaZn2", "atoms_within_4_Å_of_the_defect_or_described_below,_by_their_numbers_in_this_cell,_xyz_in_Å": "the vacant site: 0.00 0.00 0.00; Ga 42: 0.36 1.50 1.12; Zn 51: 1.19 0.61 -1.73; Zn 71: 1.79 -1.26 0.33; O 117: -1.93 -0.31 -1.86; O 103: -0.49 1.01 2.68; In 18: -2.63 -1.28 -0.08; O 127: 0.62 -1.74 2.39; O 118: 2.75 -0.52 -1.36; O 101: 0.87 2.51 -1.70; O 125: -2.25 -1.08 1.95; O 114: -0.51 3.06 0.64; O 110: 2.13 1.99 1.33; O 75: 1.38 -2.82 -0.70; Ga 40: -0.76 -0.73 3.06; O 99: 0.63 -0.14 -3.34; Ga 33: -1.06 -0.86 -3.43; O 122: 3.25 -0.94 1.50; In 17: -1.10 3.29 -1.46; O 163: -2.18 -3.07 -0.97; Zn 63: 2.48 3.01 -0.39; In 19: 0.56 4.78 1.63", "electrons": "one more than O²⁻, OH⁻, H⁻ and H₂ need", "spin's_spread": {"r²SCAN": 0.053, "LAK": 0.054, "HSE06": 0.045}, "atom_with_the_most_spin_in_its_sphere": {"r²SCAN": "Ga 42", "LAK": "Ga 42", "HSE06": "Ga 42"}, "nuclei,_which_are_any_H_and_the_atoms_with_the_most_spin_or_contact_density": [{"nucleus": "⁶⁹Ga of atom 42", "neighbours": "O at 1.84, 1.85 and 1.85 Å; nearest metal Zn at 3.01 Å", "from_the_defect_Å": 1.9, "in_the_perfect_film": "O at 1.83, 1.85, 1.86 and 1.88 Å; nearest metal Zn at 3.05 Å", "moved_from_there_Å": 0.11, "spin_in_s,_p_and_d": {"r²SCAN": "0.067 0.091 0.008", "LAK": "0.068 0.089 0.007", "HSE06": "0.069 0.094 0.010"}, "isotropic_coupling_MHz": {"r²SCAN": 1271, "LAK": 1301, "HSE06": 1295}, "principal_values_MHz": {"r²SCAN": [1209, 1211, 1393], "LAK": [1236, 1238, 1431], "HSE06": [1230, 1232, 1421]}}, {"nucleus": "¹⁷O of atom 110", "neighbours_(and_how_many_O_each_metal_has)": "Ga at 1.85 Å (3 O), Zn at 2.03 Å (5 O), Zn at 2.07 Å (4 O), Zn at 2.22 Å (5 O)", "from_the_defect_Å": 3.2, "in_the_perfect_film": "Ga at 1.86 Å (4 O), Zn at 2.03 Å (5 O), Zn at 2.08 Å (4 O), Zn at 2.22 Å (5 O)", "moved_from_there_Å": 0.1, "spin_in_s,_p_and_d": {"r²SCAN": "0.004 0.080 0.000", "LAK": "0.004 0.081 0.000", "HSE06": "0.005 0.078 0.000"}, "isotropic_coupling_MHz": {"r²SCAN": -35.2, "LAK": -39.2, "HSE06": -35.3}, "principal_values_MHz": {"r²SCAN": [-19.3, -19.5, -66.9], "LAK": [-23.9, -24.2, -69.4], "HSE06": [-19.5, -19.8, -66.8]}}, {"nucleus": "¹⁷O of atom 103", "neighbours_(and_how_many_O_each_metal_has)": "Ga at 1.80 Å (4 O), Ga at 1.84 Å (3 O), In at 2.21 Å (6 O)", "from_the_defect_Å": 2.9, "in_the_perfect_film": "Ga at 1.80 Å (4 O), Ga at 1.83 Å (4 O), In at 2.17 Å (6 O)", "moved_from_there_Å": 0.06, "spin_in_s,_p_and_d": {"r²SCAN": "0.003 0.040 0.000", "LAK": "0.004 0.044 0.000", "HSE06": "0.004 0.039 0.000"}, "isotropic_coupling_MHz": {"r²SCAN": -30.9, "LAK": -31.9, "HSE06": -30.5}, "principal_values_MHz": {"r²SCAN": [-22.2, -22.6, -47.8], "LAK": [-23.3, -23.5, -48.9], "HSE06": [-21.9, -22.6, -47.0]}}, {"nucleus": "⁶⁷Zn of atom 71", "neighbours": "O at 1.90, 1.91, 2.07 and 2.42 Å; nearest metal Zn at 2.85 Å", "from_the_defect_Å": 2.22, "in_the_perfect_film": "O at 1.94, 1.95, 2.06, 2.15 and 2.42 Å; nearest metal Zn at 2.76 Å", "moved_from_there_Å": 0.17, "spin_in_s,_p_and_d": {"r²SCAN": "0.010 0.019 0.009", "LAK": "0.008 0.018 0.011", "HSE06": "0.011 0.020 0.007"}, "isotropic_coupling_MHz": {"r²SCAN": 42.5, "LAK": 34.3, "HSE06": 46.9}, "principal_values_MHz": {"r²SCAN": [37.6, 38.5, 51.4], "LAK": [28.9, 30.0, 44.1], "HSE06": [42.1, 42.7, 55.9]}}, {"nucleus": "⁶⁷Zn of atom 51", "neighbours": "O at 1.87, 1.93 and 1.96 Å; nearest metal Zn at 2.85 Å", "from_the_defect_Å": 2.19, "in_the_perfect_film": "O at 1.87, 1.97, 2.03 and 2.05 Å; nearest metal Zn at 2.76 Å", "moved_from_there_Å": 0.25, "spin_in_s,_p_and_d": {"r²SCAN": "0.003 0.015 0.016", "LAK": "0.002 0.014 0.017", "HSE06": "0.005 0.016 0.013"}, "isotropic_coupling_MHz": {"r²SCAN": 14.0, "LAK": 7.0, "HSE06": 18.0}, "principal_values_MHz": {"r²SCAN": [7.7, 11.7, 22.7], "LAK": [0.3, 4.3, 16.4], "HSE06": [12.0, 15.3, 26.7]}}, {"nucleus": "¹¹⁵In of atom 19", "neighbours": "O at 2.05, 2.15, 2.15, 2.18 and 2.25 Å; nearest metal Zn at 3.00 Å", "from_the_defect_Å": 5.08, "in_the_perfect_film": "O at 2.06, 2.15, 2.15, 2.18 and 2.24 Å; nearest metal Zn at 3.00 Å", "moved_from_there_Å": 0.03, "spin_in_s,_p_and_d": {"r²SCAN": "0.002 0.001 0.000", "LAK": "0.002 0.001 0.000", "HSE06": "0.002 0.001 0.000"}, "isotropic_coupling_MHz": {"r²SCAN": 60.2, "LAK": 48.5, "HSE06": 51.8}, "principal_values_MHz": {"r²SCAN": [58.8, 59.1, 62.7], "LAK": [47.1, 47.3, 51.1], "HSE06": [50.4, 50.7, 54.3]}}], "ESR_pattern's_standard_deviation_mT": {"whole": {"r²SCAN": 51.8, "LAK": 52.7, "HSE06": 52.5}, "without_the_nucleus_that_adds_most": {"r²SCAN": 9.5, "LAK": 7.8, "HSE06": 8.6}}, "run_times": ["r²SCAN single point with spin, and hyperfine couplings, in VASP (167 atoms): 2,186 s on 16 vCPUs (AMD EPYC).", "LAK single point with spin, and hyperfine couplings, in VASP (167 atoms): 2,296 s on 16 vCPUs (AMD EPYC).", "HSE06 single point with spin, and hyperfine couplings, in VASP (167 atoms): 3,938 s on 32 vCPUs (AMD EPYC)."]}